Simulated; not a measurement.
{"formula": "Mg2PSe", "space_group": "Cm", "property": "orbital make-up of the electronic states", "method": {"name": "r²SCAN, with Löwdin's projections of the states", "program": "our DFT code", "known_error": "In our tests on 61 crystals, our DFT code and VASP agreed within 0.05 eV on a centre and 1 point on a share nine times in ten, but another choice of orbitals often changes a share by 10 to 60% of itself, and typically moves a centre by 0.1 eV, or by 0.3 for an early metal's d and 0.7 for a metal's p."}, "notes": ["Our DFT code projects the states on free atoms' orbitals, made orthogonal by Löwdin's method, and our own script averages over energy, so counts and shares are approximate.", "A shell's centre is the mean energy of the middle 80% of its filled states, over all its element's atoms, and its marks are the means around their 10% and 90% points. Its count includes its share of the bonds, so a formally empty shell has one too.", "Energies are from the valence-band top, and states are counted down to −17 eV. A shell may have gaps between its marks, so its centre is a mean and needn't be a level. Weight in a distant band can pull a mark far out, and the centre too.", "The shares of the highest filled and the lowest empty state are means over any states that are degenerate with them. Those within 0.3 eV can differ, since a flatter band nearby can outweigh that state.", "These states are calculated without spin–orbit coupling, which would split Se 4p.", "The remaining notes are on the crystal's structure and ground state.", "The gap in r²SCAN is typically 20 to 30% too narrow, by our tests."], "caution": "Some of these results are doubtful; see the notes after them.", "values": {"filled_shells": {"P 3p": {"electrons_per_atom": 4.5, "centre_eV": -2.48, "lower_mark_eV": -5.2, "upper_mark_eV": -0.6}, "Se 4p": {"electrons_per_atom": 5.4, "centre_eV": -2.89, "lower_mark_eV": -4.2, "upper_mark_eV": -1.9}}, "shares_within_0.3_eV_of_the_valence_band_top_percent": {"P 3p": 92, "Se 4p": 1, "the rest": 7}, "shares_within_0.3_eV_of_the_conduction_band_bottom_percent": {"P 3p": 21, "Se 4p": 3, "the rest": 76}, "shares_of_the_highest_filled_state_percent": {"P 3p": 93, "Se 4p": 1, "the rest": 6}, "shares_of_the_lowest_empty_state_percent": {"P 3p": 19, "the rest": 81}}, "structure": {"cell": {"a": 7.391, "b": 4.33, "c": 12.32, "beta": 101.31}, "sites": [["Mg", "2a", 0, 0, 0], ["Mg", "2a", 0.1681, 0, 0.557], ["Mg", "2a", 0.4213, 0, 0.2778], ["Mg", "2a", 0.6672, 0, 0.7694], ["P", "2a", 0.0212, 0, 0.792], ["P", "2a", 0.8497, 0, 0.6151], ["Se", "2a", 0.107, 0, 0.3409], ["Se", "2a", 0.3554, 0, 0.0629]], "relaxed_in": "r²SCAN", "starting_structure": "a calculated one from the Alexandria database"}, "ground_state": {"method": "r²SCAN", "program": "our DFT code", "energy_above_hull_meV_per_atom": 105, "magnetic_order": "none"}, "notes_on_the_results": {"notes": ["The rest of the states lies in shells that aren't named, such as most elements' outer s, or in no orbital, as between the atoms. At the conduction-band bottom it is so large that the named shells are a poor description. Most metals' empty p shells aren't projected on, so their neighbours' counts and shares take in part of that weight.", "The remaining notes are on the crystal's structure and ground state.", "The crystal's relaxation began in space group P1 with 8 atoms in the primitive cell, and ended within 0.03 Å of the higher symmetry of space group Cm."]}, "run_times": {"this_property": ["Our DFT code, r²SCAN single point with density of states (8 atoms, 147 k-points, 1,125-point k-mesh for the density of states): 69 s on 16 vCPUs (Intel Xeon)."]}}